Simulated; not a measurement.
{"series": "W(CH3)* → W(CH2)* + H*, on the clean faces of conductors", "what_changes": "the face", "about": "These values are gathered from the members' own records, and the series may have further members that aren't given here. A pair of members is compared in the methods that have both. The methods disagree on it if two put it in opposite orders, each by more than any stated margin, and it's otherwise too close to tell if one is within that margin. Signs are counted likewise. A percentage is null where the mean size is within the margin. Agreement between methods doesn't show that they're right.", "quantities": [{"quantity": "the reaction's energy, in eV", "methods_and_checks": ["Plane-wave PAW DFT. rev-vdW-DF2 made the structures and vibrations, from starts that learned potentials proposed, and r²SCAN+rVV10, optB88-vdW and RPBE are single points on those structures. optB88-vdW is close kin to rev-vdW-DF2, so their agreement shows little, and RPBE has no dispersion, so it binds large fragments too weakly. A star marks what is adsorbed. Each fragment is alone in its cell on a clean face, where a film that grows is crowded and rough. Energies are electronic, with no zero-point energy unless they say so. Against 9 binding energies of H, O and small molecules on Ru, Rh and Ir, derived from measurements, the mean absolute error was 0.33 eV (29% of the mean size) in rev-vdW-DF2, 0.49 (43%) in r²SCAN+rVV10, 0.33 (29%) in optB88-vdW and 0.29 (25%) in RPBE. In rev-vdW-DF2, all of them were too strong. RPBE's error is mostly that of NH₃ and two alkanes, which it binds too weakly or not at all. In rev-vdW-DF2, 7 differences between them of over 0.2 eV (0.61 on average) were 25% off, and 100% had the right sign. So rev-vdW-DF2 missed our pass mark (0.2 eV and 25%, with differences under 50% off and 85% right in sign). Trends between faces are barely tested. No measured case had a halogen, a precursor or a large ligand, or was on Mo or a compound. In all 26 whole reactions that were checked against tabulated enthalpies (of metal halides, carbonyls and RuO₄), all four methods put the way from the gaseous precursor to the film too far uphill, by a mean 1.6 to 1.9 eV a molecule (47% to 57% of the mean size). Their spread doesn't show this error, and how it's shared among the steps is unknown."], "members": [{"member": "W(110)", "rev-vdW-DF2": -0.41, "r²SCAN+rVV10": -0.53, "optB88-vdW": -0.24, "RPBE": 0.02}, {"member": "tetragonal WSi₂(112)", "rev-vdW-DF2": 0.0, "r²SCAN+rVV10": -0.09, "optB88-vdW": 0.01, "RPBE": 0.12}], "agreement": {"margin": 0.05, "all methods but RPBE": {"on_each_member's_sign": {"agree": 1, "disagree": 0, "too_close_to_tell": 1}, "on_each_pair's_order": {"agree": 1, "disagree": 0}}, "all methods": {"on_each_member's_sign": {"agree": 0, "disagree": 1, "too_close_to_tell": 1}, "on_each_pair's_order": {"agree": 1, "disagree": 0}}, "r²SCAN+rVV10 against rev-vdW-DF2": {"on_each_member's_sign": {"agree": 1, "disagree": 0, "too_close_to_tell": 1}, "on_each_pair's_order": {"agree": 1, "disagree": 0}, "mean_difference": -0.105, "mean_absolute_difference_as_percent_of_the_mean_size": 51.2, "mean_absolute_difference_in_changes_between_members_as_percent_of_their_mean_size": 7.3}, "optB88-vdW against rev-vdW-DF2": {"on_each_member's_sign": {"agree": 1, "disagree": 0, "too_close_to_tell": 1}, "on_each_pair's_order": {"agree": 1, "disagree": 0}, "mean_difference": 0.09, "mean_absolute_difference_as_percent_of_the_mean_size": 43.9, "mean_absolute_difference_in_changes_between_members_as_percent_of_their_mean_size": 39.0}, "RPBE against rev-vdW-DF2": {"on_each_member's_sign": {"agree": 0, "disagree": 0, "too_close_to_tell": 2}, "on_each_pair's_order": {"agree": 1, "disagree": 0}, "mean_difference": 0.275, "mean_absolute_difference_as_percent_of_the_mean_size": 134.1, "mean_absolute_difference_in_changes_between_members_as_percent_of_their_mean_size": 75.6}}}, {"quantity": "the barrier, as the rise from the reactants to the highest of them, the top and the products, in eV", "methods_and_checks": ["Plane-wave PAW DFT. rev-vdW-DF2 made the structures and vibrations, from starts that learned potentials proposed, and r²SCAN+rVV10, optB88-vdW and RPBE are single points on those structures. optB88-vdW is close kin to rev-vdW-DF2, so their agreement shows little, and RPBE has no dispersion, so it binds large fragments too weakly. A star marks what is adsorbed. Each fragment is alone in its cell on a clean face, where a film that grows is crowded and rough. Energies are electronic, with no zero-point energy unless they say so. Against 15 barriers of small molecules on Ru, Rh, Ir and NiAl, derived from measurements (three are those of functionals that match molecular beams, one of them RPBE), the mean absolute error was 0.41 eV (46% of the mean size) in rev-vdW-DF2, 0.50 (55%) in r²SCAN+rVV10, 0.35 (39%) in optB88-vdW and 0.16 (18%) in RPBE. On average rev-vdW-DF2 put the 7 from the gas 0.56 eV (77%) too low, the 5 splittings on the surface 0.29 eV (31%) too low and the 3 recombinations 0.28 eV (22%) too high. In rev-vdW-DF2, 29 differences between them of over 0.2 eV (0.87 on average) were 58% off, and 86% had the right sign. So rev-vdW-DF2 missed our pass mark (0.2 eV and 25%, with differences under 50% off and 85% right in sign). RPBE met it. Trends between faces are barely tested. No measured case had a halogen, a precursor or a large ligand, or was on Mo or a silicide. In all 26 whole reactions that were checked against tabulated enthalpies (of metal halides, carbonyls and RuO₄), all four methods put the way from the gaseous precursor to the film too far uphill, by a mean 1.6 to 1.9 eV a molecule (47% to 57% of the mean size). Their spread doesn't show this error, and how it's shared among the steps is unknown."], "members": [{"member": "W(110)", "rev-vdW-DF2": 0.39, "r²SCAN+rVV10": 0.47, "optB88-vdW": 0.49, "RPBE": 0.7}, {"member": "tetragonal WSi₂(112)", "rev-vdW-DF2": 0.74, "r²SCAN+rVV10": 0.76, "optB88-vdW": 0.78, "RPBE": 0.91}], "agreement": {"margin": 0.05, "all methods but RPBE": {"on_each_member's_sign": {"agree": 2, "disagree": 0}, "on_each_pair's_order": {"agree": 1, "disagree": 0}}, "all methods": {"on_each_member's_sign": {"agree": 2, "disagree": 0}, "on_each_pair's_order": {"agree": 1, "disagree": 0}}, "r²SCAN+rVV10 against rev-vdW-DF2": {"on_each_member's_sign": {"agree": 2, "disagree": 0}, "on_each_pair's_order": {"agree": 1, "disagree": 0}, "mean_difference": 0.05, "mean_absolute_difference_as_percent_of_the_mean_size": 8.8, "mean_absolute_difference_in_changes_between_members_as_percent_of_their_mean_size": 17.1}, "optB88-vdW against rev-vdW-DF2": {"on_each_member's_sign": {"agree": 2, "disagree": 0}, "on_each_pair's_order": {"agree": 1, "disagree": 0}, "mean_difference": 0.07, "mean_absolute_difference_as_percent_of_the_mean_size": 12.4, "mean_absolute_difference_in_changes_between_members_as_percent_of_their_mean_size": 17.1}, "RPBE against rev-vdW-DF2": {"on_each_member's_sign": {"agree": 2, "disagree": 0}, "on_each_pair's_order": {"agree": 1, "disagree": 0}, "mean_difference": 0.24, "mean_absolute_difference_as_percent_of_the_mean_size": 42.5, "mean_absolute_difference_in_changes_between_members_as_percent_of_their_mean_size": 40.0}}}]}